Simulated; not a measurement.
{"formula": "Rb3Pb2PaO6", "space_group": "P-3m1", "property": "effective masses", "method": {"name": "r²SCAN without spin–orbit coupling or phonons, as the bare bands' conductivity masses, averaged over each edge's carriers at 300 K", "program": "The DFT code and BoltzTraP2 26.3.1", "known_error": "We have no test on f bands, whose masses depend strongly on the functional."}, "notes": ["A carrier's mass is the harmonic mean over directions.", "The distance to the next band is the least at one k-point, among the states within 0.1 eV of the edge.", "In reality an actinide's 5f bands are much changed by spin–orbit coupling and by correlation, which are left out, so the figures for any edge that is made of them are only a rough guide.", "Coordinates of k are in the reciprocal axes of the conventional cell.", "The remaining notes are on the crystal's structure and ground state.", "Few compounds of Pa have been made, so a missing competing phase is likelier than usual.", "Where empty 5f levels set the gap, that in r²SCAN can be far narrower than a hybrid functional's, and we haven't tested it against measurement.", "With spin–orbit coupling a gap in r²SCAN is usually too narrow, so it needn't be nearer the real one than the gap without."], "structure": {"cell": {"a": 6.252, "c": 7.477}, "sites": [["Rb", "1a", 0, 0, 0], ["Rb", "2d", "1/3", "2/3", 0.3553], ["Pb", "2d", "1/3", "2/3", 0.8252], ["Pa", "1b", 0, 0, 0.5], ["O", "6i", 0.1633, 0.8367, 0.6709]], "relaxed_in": "r²SCAN", "starting_structure": "a calculated one from the Alexandria database"}, "values": {"electron_mass_mₑ": 1.8, "electron_masses_by_direction_mₑ": {"in the ab plane": 1.3, "along c": 7.5}, "electron_density_of_states_mass_mₑ": 3.4, "effective_density_of_conduction_states_at_300_K_per_cm3": 1.6e+20, "conduction_bottom_at": "H", "distance_to_the_next_conduction_band_eV": 0.39, "hole_mass_mₑ": 1.9, "hole_masses_by_direction_mₑ": {"in the ab plane": 2.3, "along c": 1.4}, "hole_density_of_states_mass_mₑ": 6.3, "effective_density_of_valence_states_at_300_K_per_cm3": 4e+20, "valence_top_at": "near k = (0, 0.39, 0.38)", "distance_to_the_next_valence_band_eV": 0.21}, "ground_state": {"method": "r²SCAN", "program": "dft", "energy_above_hull_meV_per_atom": 0, "magnetic_order": "none"}, "run_times": {"this_property": ["r²SCAN single point with band energies, 3 runs (12 atoms, 36 k-points): from 9 s (bands at 16 k-points) to 19 s (bands at 38 k-points) on 4 vCPUs (Intel Xeon), summing to 37 s.", "r²SCAN single point with band energies, 4 runs (12 atoms, 36 k-points): from 12 s (bands at 256 k-points) to 22 s (bands at 229 k-points) on 16 vCPUs (Intel Xeon), summing to 74 s.", "BoltzTraP2, band interpolation and Boltzmann transport (12 atoms, 6 bands, 503 irreducible k-points): 20 s on 4 vCPUs (AMD EPYC).", "Together these used 24 vCPU-minutes."]}}